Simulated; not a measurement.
{"formula": "LuFe2Si2", "space_group": "I4/mmm", "property": "electric field gradients and quadrupole couplings", "method": {"name": "r²SCAN", "program": "dft", "known_error": "In our tests on 74 crystals, none a known magnet or with a U, 83 quadrupole couplings lay typically 10% from the measured ones, but small ones can be far off, and in four salts with nearly degenerate d orbitals Fe's Mössbauer splittings were mostly 1.6 to 3 times too large."}, "notes": ["The gradients are for atoms at rest. Vzz is the tensor's principal value of largest size. A coupling is the size of eQVzz/h, for the isotope's tabulated quadrupole moment Q (Stone, IAEA, INDC(NDS)-0833, 2021).", "Spin–orbit coupling is left out, which can move the gradients at and beside Lu. In our tests it moved some heavy elements' by next to nothing, and Bi's in Bi₂Se₃ by over half.", "The gradients are those of the magnetic state, whose order, uneven filling of the orbitals or slight distortion can give a site a gradient or an asymmetry that the structure's symmetry forbids. Where it makes a site's atoms differ, the largest is given. An NQR line leaves out the hyperfine field of that order, which would split it.", "The remaining notes are on the crystal's structure and ground state.", "r²SCAN can give a metal moments that are too large, or that the real one lacks, and can choose the wrong order."], "caution": "Some of these results are doubtful; see the notes after them.", "values": {"sites": {"Lu": {"Vzz_1e21_V_per_m2": -2.23, "asymmetry": 0.0, "Vzz_axis": "along c", "isotope": "175Lu", "quadrupole_coupling_size_MHz": 188, "highest_NQR_line_MHz": 40.3}, "Fe": {"Vzz_1e21_V_per_m2": -0.44, "asymmetry": 0.0}, "Si": {"Vzz_1e21_V_per_m2": 0.97, "asymmetry": 0.0}}}, "structure": {"cell": {"a": 3.788, "c": 10.427}, "sites": [["Lu", "2a", 0, 0, 0], ["Fe", "4d", 0, 0.5, 0.25], ["Si", "4e", 0, 0, 0.388]], "relaxed_in": "r²SCAN", "starting_structure": "a calculated one from the Materials Project"}, "ground_state": {"method": "r²SCAN", "program": "dft", "energy_above_hull_meV_per_atom": 0, "magnetic_order": "ferromagnetic"}, "notes_on_the_results": {"notes": ["At Fe and Si, a coarser mesh of k-points may change the gradient by up to a quarter, or by 0.04 × 10²¹ V/m² where it is small.", "The remaining notes are on the crystal's structure and ground state.", "Learned potentials relaxed some other structures of this formula and put them higher, and DFT didn't calculate them, so one may still be lower."]}, "run_times": {"this_property": ["r²SCAN single point with electric field gradients (5 atoms, 5,400 k-points, spin-polarised): 35 s on 16 vCPUs (AMD EPYC).", "r²SCAN single point with electric field gradients (5 atoms, 2,700 k-points, spin-polarised): 63 s on 4 vCPUs (AMD EPYC).", "Together these used 14 vCPU-minutes."]}}